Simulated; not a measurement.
{"formula": "MgH2", "space_group": "P4_2/mnm", "property": "the gap and the moments in a hybrid functional", "method": {"name": "a hybrid functional, starting from the crystal as relaxed in r²SCAN", "program": "dft", "settings": {"hybrid": "r2SCANh"}, "run_in": "r²SCANh", "as_run": ["The DFT code calculated the crystal as relaxed in r²SCAN, with no atom moved, in r²SCANh, which has 10% exact exchange at every range, with the rest of exchange and correlation from r²SCAN."], "in_general": "Bands and any moments are made self-consistent in the hybrid from the ground state's magnetic order, with atoms held and without spin–orbit coupling. The less a crystal screens, the more exact exchange it needs. In our tests against 125 nonmagnetic solids' measured gaps, HSE06 was mostly nearer where PBE0 gave under 5 eV, which averaged 0.5 too wide. PBE0 was nearer above. Beyond 6.5 eV both fell short. The DFT code gives the levels and the moments, and our own scripts find the band edges among them."}, "notes": ["The DFT code calculated the crystal as relaxed in r²SCAN, with no atom moved, in r²SCANh, which has 10% exact exchange at every range, with the rest of exchange and correlation from r²SCAN."], "structure": {"cell": {"a": 4.484, "c": 2.997}, "sites": [["Mg", "2a", 0, 0, 0], ["H", "4f", 0.3047, 0.3047, 0]], "relaxed_in": "r²SCAN", "starting_structure": "a measured one from the Crystallography Open Database"}, "values": {"band_gap_by_r²SCANh_in_eV": 5.02}, "notes_on_the_results": {"notes": ["Band gap (r²SCANh): 5.02 eV, indirect, from a point near k = (0.14, 0.14, 0.04) to a point near k = (0.4, 0.4, 0.5). The least direct gap is 5.93 eV, at a point near k = (0.36, 0.36, 0.5). r²SCAN's own gap is 4.38 eV, and its least direct gap is 5.26 eV. Here k is in the reciprocal axes of the conventional cell."]}, "run_times": {"this_calculation": ["r²SCANh single point with band energies (6 atoms, 108 k-points, bands at 6 k-points): 9 s on 16 vCPUs (Intel Xeon)."]}}